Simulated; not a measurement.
{"formula": "Ag2ZnSiO4", "space_group": "Pc", "property": "core-level binding energy in X-ray photoemission", "of": {"line": "Zn 2p3/2"}, "method": {"name": "HSE06 without the valence electrons' spin–orbit coupling, with a core electron taken out of one atom in a supercell of 64 atoms, and the valence electrons relaxed (ΔSCF)", "program": "dft", "known_error": "In our tests without moments, this calculation in HSE06 put 15 measured lines of elements past Ti too low by 0.4 to 2.8 eV, so only differences between one element's crystals should be set against measurements."}, "notes": ["The hole leaves the supercell charged. The DFT code adds 0.55 eV for its periodic images, with the electrons' permittivity of 4.0 to 4.1 that it gives in r²SCAN.", "Counted from the valence band's top, an energy tells as much of that top as of the atom's charge, and a spectrum that is counted from the Fermi level would lie higher.", "The energies are the calculation's own, with no measured line to set their scale. In the supercell, the DFT code's search for a lower state of the electrons was off. Satellites, vibrations and surfaces are left out.", "The remaining notes are on the crystal's structure and ground state.", "r²SCAN puts Cu's and Ag's filled d levels too high, so such a compound's gap is typically 0.8 to 1.5 eV too narrow, and can close."], "structure": {"cell": {"a": 5.468, "b": 5.454, "c": 8.779, "beta": 127.53}, "sites": [["Ag", "2a", 0, 0.1992, 0], ["Ag", "2a", 0.2194, 0.2986, 0.7348], ["Zn", "2a", 0.4805, 0.1912, 0.4919], ["Si", "2a", 0.7337, 0.3117, 0.2436], ["O", "2a", 0.0643, 0.2892, 0.2812], ["O", "2a", 0.4735, 0.154, 0.0509], ["O", "2a", 0.6248, 0.4012, 0.7109], ["O", "2a", 0.7683, 0.2069, 0.4305]], "relaxed_in": "r²SCAN", "starting_structure": "a measured one from the Crystallography Open Database"}, "values": {"binding_energy_from_the_valence_band_top_eV": 1016.79, "counted_from": "the valence band's top"}, "ground_state": {"method": "r²SCAN", "program": "dft", "energy_above_hull_meV_per_atom": 15, "magnetic_order": "none"}, "notes_on_the_results": {"notes": ["The same calculation in plain r²SCAN gives 1022.87 eV. Part of that difference is the core's own, and alike in all of the element's crystals."]}, "run_times": {"this_property": ["HSE06 single point (16 atoms, 32 k-points): 63 s on 16 vCPUs (Intel Xeon).", "r²SCAN DFPT permittivity and Born charges with their ground state (16 atoms, 150 k-points, 600-point k-mesh for the field's response in a reduced basis): 9.2 min on 16 vCPUs (Intel Xeon).", "pydefect, image-charge correction: 1 s on 4 vCPUs (Intel Xeon).", "HSE06 ΔSCF core-level binding energy from a ground state and a spin-polarised core-hole run (64 atoms, 2×2×2 k-mesh): 17 min on 32 vCPUs (AMD EPYC).", "r²SCAN single point (16 atoms, 32 k-points): 13 s on 4 vCPUs (Intel Xeon).", "r²SCAN ΔSCF core-level binding energy from a ground state and a spin-polarised core-hole run (64 atoms, 2×2×2 k-mesh): 1.8 min on 16 vCPUs (Intel Xeon).", "Together these used 12 vCPU-hours."]}}